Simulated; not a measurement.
{"material": "In₀.₂₅Ga₀.₇₅N/Al₀.₂₅Ga₀.₇₅N on ZnO(0001)", "family": "junctions of wurtzite nitrides and oxides", "design": {"substrate": "ZnO", "face": "0001", "first": "In0.25Ga0.75N", "second": "Al0.25Ga0.75N"}, "method": "VASP, version 6.6.1. Each layer is strained to the substrate's lattice and relaxed in r²SCAN+rVV10, an alloy as one quasirandom cell of 32 atoms. Its band edges are HSE06's, plus the shift that spin–orbit coupling gives the valence edge at Γ in r²SCAN. An alloy's conduction edge is the centre of its lowest valley, by our own unfolding of the cell's states. A cubic alloy's valence edge comes from the centre of its cell's three top levels, which our own code splits again by the standard three-band formula, with the parent crystals' calculated splitting under that strain and the cell's own strength of spin–orbit coupling. A superlattice of the two, of 24 to 128 atoms and relaxed in r²SCAN, lines them up by the electrostatic potential at its inner atoms. Our own optimiser moves the atoms, and a step whose electrons don't converge is discarded and repeated with another algorithm.", "check_against_measurements": {"summary": "Against ten measured wurtzite junctions, all with GaN or ZnO as one side, changes in the barrier for holes were worse than predicting none. That comes from ScAlN on GaN, which missed a second-hand value (Jin et al., 2020, as quoted by Lonergan et al., 2026) by 0.79 eV. Our DFT code gives the same barrier within 0.01, and the cause is unchecked. Scandium was left out of these rules after that was seen. The other nine missed by 0.07 on average, where their measured barriers average only 0.11 and none is over 0.25, so they miss the bar too. Of four barriers for electrons, two came out at about half the measured value, and one at over twice it. Larger barriers are unchecked, and the gaps weren't scored.", "properties": {"barrier for electrons": {"bar": "missed, with only four measured junctions against the six needed, which were 0.18 eV off on barriers that average 0.33", "least_change_taken_as_resolved": "0.35 eV"}, "barrier for holes": {"bar": "missed, with an error in a change of 0.25 eV, or 0.09 without one junction with scandium, where predicting no change has 0.17 and the bar is half of that", "least_change_taken_as_resolved": "0.35 eV"}}, "failed": {"barrier for holes, counting one junction with scandium, which was then left out of the family": "an error in a change of 0.25 eV, against a bar of 0.09 and 0.17 for predicting no change"}}, "no_result": "The superlattice's relaxation did not settle.", "run_times": ["r²SCAN+rVV10 relaxation of a strained layer in VASP, 2 runs (32 atoms): 1,101 to 1,764 s each on 16 vCPUs (AMD EPYC, Intel Xeon).", "r²SCAN levels of a strained layer, without and with spin–orbit coupling, in VASP, 2 runs (32 atoms): 772 to 1,017 s each on 16 vCPUs (AMD EPYC, Intel Xeon).", "r²SCAN and HSE06 levels of a strained layer in VASP, 2 runs (32 atoms): 3,614 to 6,073 s each on 16 vCPUs (AMD EPYC, Intel Xeon).", "r²SCAN relaxation of the superlattice in VASP, 2 runs (96 atoms): 1,187 to 4,691 s each on 60 vCPUs (AMD EPYC, Intel Xeon)."]}